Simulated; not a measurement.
{"material": "amorphous Ta₅₀Ti₂₉Al₂₁ oxide", "nominal_atomic_percent": {"Al": 6.68, "O": 68.2, "Ta": 15.9, "Ti": 9.22}, "how_its_cells_were_made": "The learned potential PET-MAD-S 1.6 cooled 6 melts of about 98 atoms (starting temperature 3900 to 4400 K) at 85 to 97 K/ps, with its pressure corrected to DFT's, to 45% of their starting temperature, and then to 300 K in a few ps. VASP, in r²SCAN+rVV10 without spin, then relaxed each glass's atoms and volume at 0 K. Springs kept the hot anions from pairing. So fast a quench leaves more disorder than a real glass has, and the composition may really crystallise or unmix.", "cell": "Number 3 of 6. One cell's values scatter about the glass's.", "atoms_in_the_cell": {"Al": 6, "O": 67, "Ta": 16, "Ti": 9}, "structure": {"method": "A learned potential's quench, last relaxed in r²SCAN+rVV10 by our DFT code.", "cubic_cell_side_angstrom": 10.673, "positions_angstrom": {"Al": [[3.77, 7.13, 0.73], [10.21, 9.11, 9.77], [5.06, 7.39, 8.94], [8.73, 0.32, 4.43], [5.09, 6.2, 3.63], [2.55, 1.0, 4.53]], "O": [[2.29, 8.39, 7.08], [6.91, 4.42, 7.0], [0.62, 1.58, 1.57], [3.09, 4.49, 3.79], [5.13, 3.53, 8.44], [2.35, 10.27, 3.51], [9.7, 0.92, 3.12], [6.12, 2.36, 2.65], [1.47, 2.43, 4.39], [8.99, 2.99, 1.93], [7.6, 8.29, 1.31], [1.18, 3.88, 2.02], [1.68, 2.81, 9.63], [8.72, 9.82, 9.01], [3.99, 1.79, 3.86], [5.82, 3.15, 5.24], [7.71, 1.59, 5.17], [9.61, 8.84, 3.43], [5.1, 10.32, 10.13], [0.02, 6.31, 1.97], [8.2, 7.35, 7.41], [10.3, 5.74, 7.91], [10.46, 7.49, 5.71], [6.79, 3.35, 0.13], [3.72, 6.61, 2.55], [7.67, 4.32, 3.77], [8.37, 6.72, 3.72], [7.6, 0.42, 0.51], [3.65, 8.02, 9.79], [6.61, 8.27, 9.42], [10.53, 8.82, 7.9], [5.91, 7.69, 3.32], [9.48, 7.39, 10.25], [3.65, 3.38, 1.3], [7.81, 5.58, 1.26], [8.82, 3.34, 8.09], [4.48, 6.02, 7.85], [10.0, 9.87, 0.71], [0.71, 3.51, 7.01], [1.6, 7.5, 3.49], [3.15, 0.02, 8.5], [1.3, 9.59, 9.84], [2.21, 6.07, 0.74], [7.53, 5.44, 9.27], [10.49, 4.46, 10.13], [4.03, 8.39, 4.93], [6.92, 1.51, 8.78], [2.1, 5.97, 6.36], [6.86, 10.02, 7.45], [5.16, 0.19, 5.39], [5.57, 4.81, 2.65], [0.34, 1.01, 8.02], [9.44, 10.29, 5.85], [2.95, 0.82, 0.65], [7.34, 8.69, 5.41], [9.72, 1.82, 10.19], [3.36, 3.61, 6.3], [2.15, 0.36, 6.09], [9.71, 3.02, 4.67], [5.41, 6.55, 0.08], [1.27, 6.96, 9.25], [3.38, 8.81, 1.42], [4.81, 5.91, 5.36], [0.68, 5.24, 4.24], [8.95, 5.14, 5.84], [7.32, 10.38, 3.47], [4.92, 8.3, 7.35]], "Ta": [[10.6, 2.68, 8.69], [6.93, 3.4, 8.93], [7.93, 3.6, 5.39], [8.62, 9.17, 7.09], [1.7, 4.05, 5.57], [9.38, 0.85, 1.1], [1.94, 5.62, 2.67], [3.13, 9.91, 10.25], [7.59, 8.48, 3.19], [7.38, 6.91, 10.65], [0.81, 7.11, 7.35], [0.28, 6.12, 10.64], [7.31, 3.86, 1.91], [2.06, 2.47, 0.72], [10.17, 7.11, 3.87], [6.84, 10.45, 9.55]], "Ti": [[1.65, 10.3, 7.59], [3.01, 8.69, 3.28], [10.57, 2.68, 3.16], [4.41, 3.35, 2.9], [8.55, 5.6, 7.55], [3.7, 7.22, 6.36], [4.92, 4.46, 6.83], [5.76, 9.32, 6.04], [5.94, 1.51, 4.4]]}}, "density": {"method": "The volume that VASP's r²SCAN+rVV10 gave after the learned potential's quench.", "known_error": "It was 4% from the measured density (root mean square) in 45 oxide glasses and dense films.", "g_per_cm3": 6.23}, "thermal_conductivity": {"method": "Calculated by the harmonic theory of Allen and Feldman, in r²SCAN+rVV10 without spin, by our plane-wave PAW DFT code. That relaxed the cell's atoms again at its volume, to 0.003 eV/Å, and found its force constants by perturbation theory, at 500 eV and Γ. They were interpolated to 4×4×4 wavevectors, with the long-ranged forces of the Born charges. A mode's diffusivity sums its couplings to the others by the heat flux, and we gave that sum's delta function a Gaussian's standard deviation of 1.2 meV, which is four spacings of the lower half of the modes. The modes have Bose–Einstein statistics, and the structure is frozen at every temperature. Anharmonicity, the long free paths of sound waves, any electrons' heat and a film's interfaces are left out.", "known_error": "It usually reads low, and it failed its check on films. For about 55 bulk oxide glasses at room temperature, it gave a median 0.8 of the measured value, and 0.65 to 1.1 for eight in ten. About a quarter of those were measured as diffusivities, which we multiplied by our own heat capacities. For 19 oxide and nitride films the median was 0.8 too, but that range was 0.5 to 1.6, and it predicted the changes between one laboratory's films no better than assuming none. In–Zn and In–Ga–Zn oxides read 0.45 to 0.75, and no oxide of Hf or Zr could be checked. Other temperatures are nearly unchecked, and the cold values can be much lower still, as Si₃N₄'s was at 100 K.", "at_300_k_w_per_m_k": 0.836, "along_x_y_and_z_at_300_k_w_per_m_k": [0.769, 0.879, 0.86], "by_temperature_w_per_m_k": {"100 K": 0.385, "150 K": 0.55, "200 K": 0.674, "250 K": 0.767, "300 K": 0.836, "400 K": 0.927, "500 K": 0.979, "600 K": 1.01}}, "dielectric_response": {"method": "Perturbation theory in r²SCAN+rVV10 by our DFT code, on a shifted 2×2×2 mesh, with the ions' part from the harmonic modes at Γ. One soft mode can dominate that part in a cell.", "known_error": "These weren't themselves checked against measurements. In 356 oxide cells both constants were a median 2% above those of a method in VASP, whose static constant erred by about 25% against measured oxides. That one was 1.6 to 1.8 times too high for five of nine films with much La or Zr, and only 0.4 to 0.6 of the four highest measured constants, those of Nb₂O₅, SrTa₂O₆, LaLuO₃ and a bismuth borate.", "electronic_dielectric_constant": 4.47, "static_dielectric_constant": 22.2, "mean_born_charges_e": {"Al": 3.3, "O": -2.46, "Ta": 6.29, "Ti": 4.93}}, "run_times": ["r²SCAN+rVV10 relaxation, perturbation theory with a field and Allen–Feldman sums in our DFT code (98 atoms): 457 s on 16 vCPUs (AMD EPYC)."]}